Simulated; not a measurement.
{"formula": "MgGa2Se2S2", "space_group": "R-3m", "property": "point defect", "of": {"defect": "Mg vacancy"}, "method": {"name": "DD-RSH-CAM supercell at one k-point, with the atoms held where r²SCAN+rVV10 left them after a search in PBEsol, and corrected for its size", "program": "VASP 6.6.1, with our DFT code for the band gap and the permittivities, and pydefect 0.10.1 for the correction"}, "notes": ["Charges from +4 to −2 were calculated, in a supercell of 49 atoms whose images lie 10.1 Å apart. There, at one mean-value k-point, away from Γ, VASP relaxed 32 defect structures with PBEsol, and then, with r²SCAN+rVV10, the best at each charge that the defect held. A relaxation stops, often at its first step in the second functional, once it is predicted to gain under 4 meV more in the first or 8 meV in the second, and that gain is counted. One that runs out of steps may have up to 50 meV left. The size correction (after Kumagai and Oba) uses a static permittivity of 6.6 to 10.4 by axis.", "Only the nearest neighbours are listed, so longer bonds may be left out.", "The remaining notes are on the crystal's structure and ground state.", "The gap in r²SCAN+rVV10 is typically 20 to 30% too narrow, by our tests."], "caution": "Some of these results are doubtful; see the notes after them.", "structure": {"cell": {"a": 3.806, "c": 37.604}, "sites": [["Mg", "3a", 0, 0, 0], ["Ga", "6c", 0, 0, 0.2401], ["Se", "6c", 0, 0, 0.1227], ["S", "6c", 0, 0, 0.2982]], "relaxed_in": "r²SCAN+rVV10", "starting_structure": "a calculated one, made by putting other elements into a structure from the Materials Project or the Crystallography Open Database and relaxing it with the learned potential PET-OMat"}, "values": {"host_band_gap_eV": 2.99, "stable_charges": null, "transition_levels": [{"charges": "+2/0", "above_valence_band_eV": 0.96, "below_conduction_band_eV": 2.03}, {"charges": "0/-2", "above_valence_band_eV": null, "below_conduction_band_eV": null}]}, "ground_state": {"method": "r²SCAN+rVV10", "program": "our DFT code", "energy_above_hull_meV_per_atom": 0, "magnetic_order": "none"}, "notes_on_the_results": {"notes": ["VASP then ran DD-RSH-CAM on six of the defect's structures and on the perfect cell, with the atoms held. Those are the states that were stable in r²SCAN or might become so, and the hybrid hasn't tested any other charge. The valence-band top is the perfect cell's highest level, moved by r²SCAN's step from its k-point to the true top, and the gap of 3.0 eV is DD-RSH-CAM's by our DFT code. DD-RSH-CAM's share of exact exchange falls from 100% at short range to 17% at long range, which is the inverse of the crystal's electronic permittivity, and is half way between at 0.4 Å.", "A hybrid can put a charge's structures and spins in another order than r²SCAN+rVV10 does, and tends to favour bonds between anions. So any other one that r²SCAN+rVV10 had relaxed was to be repeated too, if by r²SCAN+rVV10's differences of energy it would come within 0.2 eV of being stable in DD-RSH-CAM, within 0.5 eV at a charge that DD-RSH-CAM hadn't yet run, or within 0.8 eV where it has more such bonds than r²SCAN+rVV10's choice. One such state at a charge of +3 was left out, since r²SCAN+rVV10 holds its carriers only loosely. It may be stable all the same. No other came so near.", "The level (+2/0) lies 0.96 eV above the valence-band top and 2.03 eV below the conduction-band bottom.", "At a charge of −2, its 6 nearest S (at first 2.56 Å away) move about 0.05 Å inwards. At a charge of 0, its 6 nearest S (at first 2.56 Å away) move by up to 0.4 Å inwards, and two S have formed a bond of 2.11 Å. At a charge of +2, one S atom nearby moves 1.9 Å, and then has 2 S at 2.06 Å.", "Where this defect's charge is +2 or +1, an atom has left its site, or a carrier lies some way off, so the defect has no clear centre. The size correction's point charge is then put at whichever of several places, among the defect's parts, makes the correction largest. One point charge describes so extended a defect only roughly, so those energies and their levels are less sure.", "At a charge of +2 at least one starting structure didn't settle, or rearranged the whole cell, and is left out. At a charge of 0 or above, the vacancy's holes can bond the anions around it in many ways. So further starting structures brought those anions together, or moved one towards the empty site. The most promising new structures, if any, were also relaxed in r²SCAN+rVV10, and count where it finds them clearly lower. A still lower one isn't ruled out.", "Separate calculations, on this crystal or similar ones, suggest that, at a charge of +2, +1 or 0, the vacancy may have a lower structure than this search found, in which an atom of another element has left its own site for the empty one. So the values that this is estimated to change most aren't given, and others may be off by some tenths of an eV. The other values and notes are for the structures that were found, which may persist behind a barrier that wasn't calculated."], "on_the_method": {"known_error": "This sort of defect wasn't checked systematically, but donors' levels deeper than 0.1 eV were 0.4 eV from measured ones on average, and anion vacancies' 0.2 eV."}}, "run_times": {"this_property": ["Our DFT code, r²SCAN DFPT permittivity and Born charges with their ground state (7 atoms, 98 k-points, further k-points of its own for the field's response): 13 s on 16 vCPUs (AMD EPYC).", "Our DFT code, RPA@r²SCAN dielectric matrix at one q-point with its ground state (7 atoms, 4 k-points, 656 empty bands, 150 eV screening cutoff): 6 s on 16 vCPUs (AMD EPYC).", "Our DFT code, DD-RSH-CAM single point (7 atoms, 100 k-points): 8.4 min on 16 vCPUs (AMD EPYC).", "Our DFT code, DD-RSH-CAM's screened stand-in single point with band energies (7 atoms, 100 k-points, bands at 2 k-points): 9.8 min on 16 vCPUs (AMD EPYC).", "Our DFT code, r²SCAN single point, 2 runs (7 atoms): 6 s (100 k-points) and 8 s (256 k-points) on 4 vCPUs (AMD EPYC).", "Our DFT code, r²SCAN single point with band energies, 2 runs (7 atoms, 100 k-points): 6 s (bands at 3 k-points) and 10 s (bands at 59 k-points) on 4 vCPUs (AMD EPYC).", "Our DFT code, HSE06 single point with band energies (7 atoms, 100 k-points, bands at 2 k-points): 6.7 min on 16 vCPUs (AMD EPYC).", "Our DFT code, r²SCAN single point with band energies (7 atoms, 128 k-points, bands at 4 k-points): 10 s on 4 vCPUs (Intel Xeon).", "Our DFT code, r²SCAN DFPT Γ-point phonons, permittivity and Born charges with their ground state (7 atoms, 98 k-points, further k-points of its own for the field's response): 14 s on 16 vCPUs (AMD EPYC).", "pydefect, finite-size charge corrections, 43 runs: 2 to 3 s each on 4 vCPUs (AMD EPYC), summing to 92 s.", "Its runs, timed or not, include those on the perfect crystal, and the semilocal search for the defect's structures."]}}